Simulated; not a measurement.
{"formula": "CaMoN3", "space_group": "C2/m", "property": "lattice thermal conductivity", "of": {"temperature_K": 300}, "method": {"name": "the phonons' Boltzmann equation with three-phonon, four-phonon and isotope scattering, and wave-like tunnelling between branches, on forces from r²SCAN", "program": "The DFT code, phono3py 4.13 and FourPhonon 1.3, with our own scripts for the force constants", "known_error": "In our test of r²SCAN near 300 K on 44 crystals that are bonded in three dimensions, it lay typically 13% above single crystals' measured values and 50% above polycrystals', and one in ten was off by a factor of 2."}, "notes": ["The crystal is taken as perfectly ordered, and any mixing of its elements on one kind of site, as in a solid solution, would usually lower the conductivity, and greatly if their masses differ widely.", "The conductivity is a mean over directions, for the perfect lattice as it is at 0 K, whether or not that survives to this temperature.", "The force constants were fitted to the forces in 142 randomly displaced supercells, with Born charges found by perturbation theory with r²SCAN.", "The strongest bonds set the cubic forces' share, which says little of a loosely held atom.", "The carriers' medians are weighted by the heat that each mode carries, and that of the free path needn't be the product of the other two. These medians follow whichever modes still carry the heat, so more scattering can raise them.", "The carriers' speed along a direction is only its part that way, and the figures that name no direction are of the mean.", "Branches are counted from the lowest at each wavevector.", "The phonons' mesh has 910 wavevectors, and a listed mode's share of the heat is that of all its equivalent wavevectors together. The modes nearest Γ also stand for the longer waves that the mesh misses, so their shares, and those of the lowest frequencies, depend on the mesh.", "Tunnelling between branches is in the conductivity, and is left out of the shares of the heat and of the medians.", "Wavevectors q are in the reciprocal axes of the conventional cell.", "The remaining notes are on the crystal's structure and ground state.", "The gap in r²SCAN is typically 20 to 30% too narrow, by our tests."], "caution": "The crystal's structure or ground state is in some doubt; see the notes after the results.", "structure": {"cell": {"a": 12.263, "b": 3.693, "c": 6.378, "beta": 104.81}, "sites": [["Ca", "4i", 0.1234, 0, 0.3312], ["Mo", "4i", 0.3492, 0, 0.1418], ["N", "4i", 0.1783, 0, 0.9859], ["N", "4i", 0.3437, 0, 0.415], ["N", "4i", 0.4973, 0, 0.8916]], "relaxed_in": "r²SCAN", "starting_structure": "a calculated one from the Materials Project"}, "values": {"conductivity_W_per_m_K": 7.4, "conductivity_by_axis_W_per_m_K": {"a": 5.2, "b": 10, "c": 7.1}, "principal_conductivities_W_per_m_K": [4.9, 7.2, 10], "isotopically_pure_conductivity_W_per_m_K": 7.5, "conductivity_in_100_nm_grains_W_per_m_K": 5.2, "conductivity_by_axis_within_one_100_nm_grain_W_per_m_K": {"a": 3.6, "b": 7.7, "c": 4.7}, "frequency_below_which_heat_is_carried_in_100_nm_grains_cm-1": {"50%": 102, "90%": 250}, "percent_of_heat_by_the_lowest_three_branches_in_100_nm_grains": 65, "lattice_thermal_diffusivity_mm2_per_s": 3.4, "isochoric_heat_capacity_MJ_per_m3_K": 2.18, "heat_carriers": {"median_free_path_nm": 27, "median_speed_km_per_s": 3.3, "median_lifetime_ps": 7.3, "percent_of_heat_capacity_that_carries_half_the_heat": 1.6}, "heat_carriers_along_the_best_direction": {"median_speed_km_per_s": 2.7, "median_lifetime_ps": 5.5, "percent_of_heat_capacity_that_carries_half_the_heat": 1.7}, "heat_carriers_along_the_worst_direction": {"median_speed_km_per_s": 2.3, "median_lifetime_ps": 8.6, "percent_of_heat_capacity_that_carries_half_the_heat": 0.5}, "frequency_below_which_heat_is_carried_cm-1": {"50%": 80, "90%": 212}, "percent_of_heat_by_frequency_cm-1": {"0 to 50": 22, "50 to 100": 40, "100 to 150": 20, "150 to 200": 7, "200 to 250": 4, "250 to 300": 2, "300 to 350": 1, "over 350": 5}, "percent_of_heat_by_branch": {"1": 24, "2": 28, "3": 22, "4": 6, "5": 2, "6": 2, "7 to 30": 15}, "modes_that_carry_the_most_heat": [{"branch": 2, "at": "q = (1/5, 0, 0)", "equivalent_wavevectors": 2, "frequency_cm-1": 22, "speed_km_per_s": 3.9, "lifetime_ps": 120, "percent_of_heat": 2.4}, {"branch": 3, "at": "q = (0, 1/13, 0)", "equivalent_wavevectors": 2, "frequency_cm-1": 52, "speed_km_per_s": 7.3, "lifetime_ps": 24, "percent_of_heat": 2.3}, {"branch": 3, "at": "q = (0, 0, 1/7)", "equivalent_wavevectors": 2, "frequency_cm-1": 52, "speed_km_per_s": 6.6, "lifetime_ps": 28, "percent_of_heat": 2.3}, {"branch": 2, "at": "q = (0, 1/13, 1/7)", "equivalent_wavevectors": 4, "frequency_cm-1": 39, "speed_km_per_s": 3.6, "lifetime_ps": 51, "percent_of_heat": 2.0}, {"branch": 3, "at": "q = (1/5, 0, −1/7)", "equivalent_wavevectors": 2, "frequency_cm-1": 55, "speed_km_per_s": 6.5, "lifetime_ps": 25, "percent_of_heat": 1.9}, {"branch": 1, "at": "q = (0, 0, 1/7)", "equivalent_wavevectors": 2, "frequency_cm-1": 27, "speed_km_per_s": 3.5, "lifetime_ps": 74, "percent_of_heat": 1.8}, {"branch": 2, "at": "q = (1/5, 1/13, 0)", "equivalent_wavevectors": 4, "frequency_cm-1": 33, "speed_km_per_s": 3.7, "lifetime_ps": 42, "percent_of_heat": 1.7}, {"branch": 3, "at": "q = (1/5, 1/13, −1/7)", "equivalent_wavevectors": 4, "frequency_cm-1": 69, "speed_km_per_s": 6.2, "lifetime_ps": 13, "percent_of_heat": 1.4}], "heat_capacity_weighted_anharmonic_linewidth_percent_of_frequency": 1.9, "cubic_forces_at_classical_thermal_displacements_percent_of_harmonic": 15, "four_phonon_percent_of_heat_carrying_phonons_scattering": 8, "tunnelling_percent_of_conductivity": 4}, "ground_state": {"method": "r²SCAN", "program": "dft", "energy_above_hull_meV_per_atom": 115, "magnetic_order": "none"}, "notes_on_the_results": {"notes": ["The direction of the lowest principal value lies 5° from the normal to b and c.", "The conductivity would be 10% higher without four-phonon scattering, and 2% lower in the relaxation-time approximation.", "Our own correction for the longest sound waves, which phono3py's mesh samples poorly, gives 11% of the conductivity.", "The grains' walls are taken to scatter every phonon. The conductivity in grains includes 0.28 W/(m K) of tunnelling, which was calculated again with the walls' scattering added to the modes' widths. The values by axis within one grain include tunnelling.", "Tunnelling isn't calculated again for the mean values without four-phonon scattering and with one isotope of each element, but is held at 0.27 W/(m K).", "By the fitted force constants, the lowest optical mode at Γ is 99 cm⁻¹, moving the atoms mostly along b, with 80% of its kinetic energy on Mo and 11% on Ca; and the lowest mode of the waves that double the cell, at q = (1, 0, 1/2), is 69 cm⁻¹, moving the atoms mostly along b, with 64% of its kinetic energy on Mo, 18% on Ca and 18% on N. A mode can be low because its atoms are heavy, so these shares needn't show which atom is held most loosely. But a separate calculation by frozen waves gave 26 cm⁻¹ for the lowest mode of the waves that double the cell. So at least one of the two calculations is off there, and the conductivity may be too.", "A separate calculation of its harmonic spectrum, by frozen waves, found no imaginary mode at its own wavevectors.", "The remaining notes are on the crystal's structure and ground state.", "Learned potentials relaxed some other structures of this formula and put them higher, and DFT didn't calculate them, so one may still be lower."]}, "run_times": {"this_property": ["Drawing of randomly displaced supercells: 2 s on 4 vCPUs (AMD EPYC).", "r²SCAN single point, 94 runs: from 6 s (50 atoms, 9 k-points) to 33 s (50 atoms, 15 k-points) on 16 vCPUs (AMD EPYC), summing to 17 min.", "r²SCAN single point, 52 runs: from 13 s (30 atoms, 12 k-points) to 36 s (30 atoms, 18 k-points) on 4 vCPUs (AMD EPYC), summing to 20 min.", "r²SCAN DFPT permittivity and Born charges with their ground state (10 atoms, 160 k-points, further k-points of its own for the field's response): 19 s on 16 vCPUs (AMD EPYC).", "phono3py and FourPhonon, phonon Boltzmann transport with three-phonon scattering and randomly sampled four-phonon processes, after a fit of force constants to given forces (10 atoms, 910 three-phonon q-points): 4.5 min on 16 vCPUs (AMD EPYC).", "Together these used 7.1 vCPU-hours."]}}